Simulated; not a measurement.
{"formula": "EuMoO4Cl", "space_group": "P-1", "property": "band gap", "method": {"name": "HSE06, without phonons or spin–orbit coupling", "program": "dft", "known_error": "We have no test on trivalent europium, whose empty 4f level may set the gap, and in our tests on three chalcogenides of divalent europium, whose gaps start from 4f levels, HSE06 was 1 to 1.5 eV narrower than the measured gap."}, "notes": ["HSE06 with spin–orbit coupling isn't set up here for magnets.", "Spin–orbit coupling, which is left out, splits a partly filled f shell, and may change this gap markedly.", "Coordinates of k are in the reciprocal axes of the conventional cell.", "The remaining notes are on the crystal's structure and ground state.", "r²SCAN puts Eu's filled 4f levels too high, which narrows the gap of a compound of divalent Eu or closes it, and its volume can be 5% too small. It also binds trivalent Eu too weakly, by about 0.6 eV for each Eu atom beyond its usual error, in our test against measurement.", "r²SCAN can choose the wrong magnetic order, or give one to a crystal that really has none."], "caution": "The crystal's structure or ground state is in some doubt; see the notes after the results.", "structure": {"cell": {"a": 6.309, "b": 6.467, "c": 6.926, "alpha": 75.81, "beta": 76.96, "gamma": 70.75}, "sites": [["Eu", "2i", 0.2285, 0.2211, 0.3782], ["Mo", "2i", 0.3692, 0.3586, 0.7641], ["O", "2i", 0.1134, 0.4937, 0.662], ["O", "2i", 0.3137, 0.2834, 0.0263], ["O", "2i", 0.4516, 0.4695, 0.3013], ["O", "2i", 0.4856, 0.1186, 0.6466], ["Cl", "2i", 0.0004, 0.9763, 0.2673]], "relaxed_in": "r²SCAN", "starting_structure": "a calculated one from the Materials Project"}, "values": {"band_gap_eV": 2.11, "gap_type": "direct", "valence_top_at": "Γ", "conduction_bottom_at": "Γ", "least_direct_gap_eV": 2.11, "band_gap_with_spin_orbit_eV": null}, "ground_state": {"method": "r²SCAN", "program": "dft", "energy_above_hull_meV_per_atom": 0, "band_gap_eV": 0.34, "magnetic_order": "ferromagnetic", "kind_of_order_is_decided_in_this_method": false}, "notes_on_the_results": {"notes": ["Both edges belong to the majority spin.", "The valence bands are as high at the zone-boundary point k = (0, 0.5, 0), to within 0.01 eV.", "The remaining notes are on the crystal's structure and ground state.", "The crystal's relaxation began in space group C2/m with 14 atoms in the primitive cell, and didn't keep that symmetry.", "Its Eu has a moment of about 6 μB, which marks it as trivalent, or nearly so. The real trivalent ion has no moment in its ground state, since its orbital moment, which is left out here, cancels its spin. r²SCAN also puts its one empty majority-spin 4f level at or just above the Fermi level, which closes any real gap or makes it far too narrow.", "The magnetic order is undecided, since the lowest states are too close to rank with confidence.", "The gap depends on the order: in r²SCAN and on the same k-points, another state, with opposed spins and no net moment, has a gap that is 0.07 eV wider."]}, "run_times": {"this_property": ["HSE06 single point with band energies (14 atoms, 36 k-points, bands at 7 k-points, spin-polarised): 87 s on 16 vCPUs (AMD EPYC)."]}}